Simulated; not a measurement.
{"formula": "RhAuSn4", "space_group": "Pbam", "property": "Mössbauer parameters", "of": {"nucleus": "119Sn"}, "method": {"name": "r²SCAN", "program": "dft", "known_error": "In our tests its isomer shifts missed 27 measured ones by 0.12 mm/s on average, and its splittings were typically a quarter off, and too large for tin(II)."}, "notes": ["The parameters are for atoms at rest. Velocities are for the γ ray of 23.87 keV. The splitting has the sign of eQVzz, for the excited level's tabulated quadrupole moment Q of −132 mb (Stone, IAEA, INDC(NDS)-0833, 2021). A site's number counts its element's sites in the structure's order.", "The isomer shift is against CaSnO₃ or SnO₂, from the density at the nucleus by a straight line that is fitted to the measured shifts of 27 sites. How well it ranks similar crystals hasn't been tested.", "Spin–orbit coupling is left out, which can move the gradients at and beside Au and Sn. In our tests it moved some heavy elements' by next to nothing, and Bi's in Bi₂Se₃ by over half.", "Where the asymmetry is near 1, the signs and Vzz's axis say little.", "The remaining notes are on the crystal's structure and ground state.", "r²SCAN puts grey tin, the reference for Sn, about 0.1 eV per atom too far below white tin, the metal (against the real difference in Mehl et al., arXiv:2010.07168). So a metal's formation energy can be about 0.1 eV too high for each Sn atom, as our fit to measured intermetallics also finds, with a wide scatter. That changes its energy above the hull only where elemental Sn is a competing phase."], "caution": "The crystal's structure or ground state is in some doubt; see the notes after the results.", "structure": {"cell": {"a": 7.22, "b": 7.3, "c": 5.089}, "sites": [["Rh", "2a", 0, 0, 0], ["Au", "2d", 0, 0.5, 0.5], ["Sn", "4g", 0.1559, 0.3578, 0], ["Sn", "4h", 0.1455, 0.1282, 0.5]], "relaxed_in": "r²SCAN", "starting_structure": "a calculated one from the Alexandria database"}, "values": {"sites": {"Sn1": {"isomer_shift_mm_per_s": 2.3, "quadrupole_splitting_mm_per_s": 1.54, "Vzz_1e21_V_per_m2": -16.3, "asymmetry": 0.95, "Vzz_axis": "towards a neighbouring Rh"}, "Sn2": {"isomer_shift_mm_per_s": 2.15, "quadrupole_splitting_mm_per_s": -0.84, "Vzz_1e21_V_per_m2": 9.19, "asymmetry": 0.78, "Vzz_axis": "towards a neighbouring Au"}}, "mean_isomer_shift_mm_per_s": 2.23}, "ground_state": {"method": "r²SCAN", "program": "dft", "energy_above_hull_meV_per_atom": 90, "magnetic_order": "none"}, "notes_on_the_results": {"notes": ["By Löwdin's projections, Sn1's valence shell holds 1.54 s and 2.51 p electrons, of which the p orbital along the axis of Vzz holds 0.92 electrons, and the two across it 0.79 each on average; Sn2's valence shell holds 1.49 s and 2.60 p electrons, of which the p orbital along the axis of Vzz holds 0.83 electrons, and the two across it 0.88 each on average. These counts move charge from anions to cations, so they compare only between sites with like neighbours, and to about 0.03 electron. In our tests an imbalance of under 0.2 electron followed the gradient poorly. In a few test crystals an s electron was worth about +3.6 mm/s of shift, and a p electron −0.4.", "The remaining notes are on the crystal's structure and ground state.", "Another structure of this formula, one from Alexandria in space group P4/mmm, lies 66 meV per atom below the crystal."]}, "run_times": {"this_property": ["r²SCAN single point with electric field gradients, 2 runs (12 atoms): 13 s (350 k-points) and 22 s (700 k-points) on 16 vCPUs (Intel Xeon).", "r²SCAN single point (12 atoms, 350 k-points): 21 s on 16 vCPUs (Intel Xeon).", "Together these used 15 vCPU-minutes."]}}